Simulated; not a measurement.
{"series": "2 H, at the vacancy that O233 leaves in a stack of orthorhombic HfO₂(100) on amorphous SiO₂, and in stacks of the same bonding, by the share of Zr among Hf and Zr", "what_changes": "the share of Zr among Hf and Zr", "about": "These values are gathered from the members' own records, and the series may have further members that aren't given here. A pair of members is compared in the methods that have both. The methods disagree on it if two put it in opposite orders, each by more than any stated margin, and it's otherwise too close to tell if one is within that margin. Signs are counted likewise. A percentage is null where the mean size is within the margin. Agreement between methods doesn't show that they're right.", "quantities": [{"quantity": "the binding energy against the free atoms or radicals, in eV, with the Fermi level at mid-gap in the material that each member names", "methods_and_checks": [{"for": ["0%: a vacancy of O, with orthorhombic HfO₂"], "about": "Plane-wave PAW DFT, with waves that fade out about a cutoff of 510 eV and end at 561, the one k-point (¼, ¼, ¼) and 0.01 eV of Gaussian smearing. The meta-GGA r²SCAN and the screened hybrid HSE06 each relaxed all the atoms, at a fixed lattice. The learned potential PET-MAD proposed the forms. Each defect is in its lowest held charge, and a group such as OH is whole unless a note says otherwise. A layer's band edges are calculated apart, in the same functional on a k-mesh, and lined up by the potential at its inner atoms. They are the bulk material's, and lack a thin layer's confinement, though a monolayer's are those of the lone sheet. A crystal's have r²SCAN's shift from spin–orbit coupling, which nothing else has, and a glass's lie in the tails of its bands. Against 10 measured activation energies of H₂'s reaction with dangling bonds and of the H's loss, with zero-point terms, HSE06 was 0.35 eV off on average (16% of their size). That missed our marks, but beat predicting no change between like cases. The others' mean misses were: HISS 0.36 eV (17%), r²SCAN 0.39 eV (18%). At the Si and Ge of a channel, its barriers counted from H₂ in the gas were on average 0.33 eV too low (21%), and its energies to free an H atom 0.48 eV too high (18%). Some of the measured barriers count from H₂ dissolved in the oxide, which could move that first error by 0.1 eV (6%) either way. Those are all in Si, SiGe, SiC or SiO₂, and no other material's, passivant's or step's energy was checked. r²SCAN's anharmonic X–H stretches were on average 2.6% from 12 measured ones, some of them on free surfaces. That failed our check, as it did no better between like cases than predicting no change. Against 10 measured levels of dangling bonds at Si and SiC under SiO₂, HSE06 was 0.58 eV off on average (28% of the gap). That failed our check, as it did no better between like cases than predicting no change. On Si its +1/0 levels were on average 0.31 eV too low (28%), and its 0/−1 levels 0.13 eV too high (12%). On SiC those of a C adatom over a second-layer C, which may not be the measured centre, were 2.01 eV too high (62%). Against 46 measured levels of main-group defects in bulk crystals, placed in the middle of such stacks' channels, HSE06 gave a value for 43, and was 0.13 eV off on average (7% of the gap). That missed our marks, but beat predicting no change between like cases. Against 24 measured levels of transition metals placed likewise, HSE06 was 0.18 eV off on average (13% of the gap). That passed our check. Against 9 measured levels in insulators, which are less surely assigned, HSE06 gave a value for 7, and was 0.54 eV off on average (8% of the insulator's calculated gap), mostly too low. That missed our marks, but beat predicting no change between like cases. Against 36 measured valence offsets at insulators, HSE06 was 0.73 eV off on average (36% of their size), mostly too low. That missed our marks, but beat predicting no change between like cases. HSE06's isotropic hyperfine couplings were a median of 22% from 9 measured ones. That missed our marks, but beat predicting no change between like cases. For orthorhombic HfO₂(100) on amorphous SiO₂, the HSE06 barrier for holes from orthorhombic HfO₂ into amorphous SiO₂, as a mean over its interfaces, is 0.52 eV (52%) under the median of 2 laboratories' measurements."}, {"for": ["50%: a vacancy of O, with orthorhombic Hf₀.₅Zr₀.₅O₂"], "about": "Plane-wave PAW DFT, with waves that fade out about a cutoff of 510 eV and end at 561, the one k-point (¼, ¼, ¼) and 0.01 eV of Gaussian smearing. The meta-GGA r²SCAN and the screened hybrid HSE06 each relaxed all the atoms, at a fixed lattice. The learned potential PET-MAD proposed the forms. Each defect is in its lowest held charge, and a group such as OH is whole unless a note says otherwise. A layer's band edges are calculated apart, in the same functional on a k-mesh, and lined up by the potential at its inner atoms. They are the bulk material's, and lack a thin layer's confinement, though a monolayer's are those of the lone sheet. A crystal's have r²SCAN's shift from spin–orbit coupling, which nothing else has, and a glass's lie in the tails of its bands. Against 10 measured activation energies of H₂'s reaction with dangling bonds and of the H's loss, with zero-point terms, HSE06 was 0.35 eV off on average (16% of their size). That missed our marks, but beat predicting no change between like cases. The others' mean misses were: HISS 0.36 eV (17%), r²SCAN 0.39 eV (18%). At the Si and Ge of a channel, its barriers counted from H₂ in the gas were on average 0.33 eV too low (21%), and its energies to free an H atom 0.48 eV too high (18%). Some of the measured barriers count from H₂ dissolved in the oxide, which could move that first error by 0.1 eV (6%) either way. Those are all in Si, SiGe, SiC or SiO₂, and no other material's, passivant's or step's energy was checked. r²SCAN's anharmonic X–H stretches were on average 2.6% from 12 measured ones, some of them on free surfaces. That failed our check, as it did no better between like cases than predicting no change. Against 10 measured levels of dangling bonds at Si and SiC under SiO₂, HSE06 was 0.58 eV off on average (28% of the gap). That failed our check, as it did no better between like cases than predicting no change. On Si its +1/0 levels were on average 0.31 eV too low (28%), and its 0/−1 levels 0.13 eV too high (12%). On SiC those of a C adatom over a second-layer C, which may not be the measured centre, were 2.01 eV too high (62%). Against 46 measured levels of main-group defects in bulk crystals, placed in the middle of such stacks' channels, HSE06 gave a value for 43, and was 0.13 eV off on average (7% of the gap). That missed our marks, but beat predicting no change between like cases. Against 24 measured levels of transition metals placed likewise, HSE06 was 0.18 eV off on average (13% of the gap). That passed our check. Against 9 measured levels in insulators, which are less surely assigned, HSE06 gave a value for 7, and was 0.54 eV off on average (8% of the insulator's calculated gap), mostly too low. That missed our marks, but beat predicting no change between like cases. Against 36 measured valence offsets at insulators, HSE06 was 0.73 eV off on average (36% of their size), mostly too low. That missed our marks, but beat predicting no change between like cases. HSE06's isotropic hyperfine couplings were a median of 22% from 9 measured ones. That missed our marks, but beat predicting no change between like cases."}], "members": [{"member": "0%: a vacancy of O, with orthorhombic HfO₂", "note": "At mid-gap HSE06 has the charge +2 when bare, and +2 with the passivant. In HSE06's charge +4 the passivant has left the vacancy's neighbours, and bonds only to O225 and O135. That charge's energies and levels are those of the open vacancy with the passivant beside it. In HSE06's charge +3 the passivant has left the vacancy's neighbours, and bonds only to O225 and O135. That charge's energies and levels are those of the open vacancy with the passivant beside it. This site's other passivants may count from the higher form, so their energies needn't compare with these. Bare: In HSE06 these atoms have left their sites in the clean stack, by up to 1.6 Å: in charge +1, Si169. The energies and levels of such a charge include that rearrangement. Bare: In HSE06's charge +2 the stack has rebonded well beyond the defect, and an atom over 5 Å away has moved by over 1 Å. Its energy and levels include that rearrangement. With the passivant: In charge +3 the atoms ended in different forms in HSE06 and r²SCAN, so part of their difference is one of structure. With the passivant: In HSE06's charge +4 and +3 the stack has rebonded well beyond the defect, and an atom over 5 Å away has moved by over 1 Å. Its energy and levels include that rearrangement."}, {"member": "50%: a vacancy of O, with orthorhombic Hf₀.₅Zr₀.₅O₂", "note": "At mid-gap HSE06 has the charge +2 when bare, and +4 with the passivant. In HSE06's charge +4 the passivant has left the vacancy's neighbours, and bonds only to O250 and O243. That charge's energies and levels are those of the open vacancy with the passivant beside it. In HSE06's charge +3 the passivant has left the vacancy's neighbours, and bonds only to O250 and O243. That charge's energies and levels are those of the open vacancy with the passivant beside it. With the passivant: In charge +4, +3 and +1 the atoms ended in different forms in HSE06 and r²SCAN, so part of their difference is one of structure. With the passivant: In HSE06's charge +1 the stack has rebonded well beyond the defect, and an atom over 5 Å away has moved by over 1 Å. Its energy and levels include that rearrangement.", "HSE06": 4.98, "HISS": 5.39, "r²SCAN": 5.06}]}, {"quantity": "the energy that passivation takes up, in eV, with atoms exchanged with their elements and the Fermi level at mid-gap in the material that each member names", "methods_and_checks": [{"for": ["0%: a vacancy of O, with orthorhombic HfO₂"], "about": "Plane-wave PAW DFT, with waves that fade out about a cutoff of 510 eV and end at 561, the one k-point (¼, ¼, ¼) and 0.01 eV of Gaussian smearing. The meta-GGA r²SCAN and the screened hybrid HSE06 each relaxed all the atoms, at a fixed lattice. The learned potential PET-MAD proposed the forms. Each defect is in its lowest held charge, and a group such as OH is whole unless a note says otherwise. A layer's band edges are calculated apart, in the same functional on a k-mesh, and lined up by the potential at its inner atoms. They are the bulk material's, and lack a thin layer's confinement, though a monolayer's are those of the lone sheet. A crystal's have r²SCAN's shift from spin–orbit coupling, which nothing else has, and a glass's lie in the tails of its bands. Against 10 measured activation energies of H₂'s reaction with dangling bonds and of the H's loss, with zero-point terms, HSE06 was 0.35 eV off on average (16% of their size). That missed our marks, but beat predicting no change between like cases. The others' mean misses were: HISS 0.36 eV (17%), r²SCAN 0.39 eV (18%). At the Si and Ge of a channel, its barriers counted from H₂ in the gas were on average 0.33 eV too low (21%), and its energies to free an H atom 0.48 eV too high (18%). Some of the measured barriers count from H₂ dissolved in the oxide, which could move that first error by 0.1 eV (6%) either way. Those are all in Si, SiGe, SiC or SiO₂, and no other material's, passivant's or step's energy was checked. r²SCAN's anharmonic X–H stretches were on average 2.6% from 12 measured ones, some of them on free surfaces. That failed our check, as it did no better between like cases than predicting no change. Against 10 measured levels of dangling bonds at Si and SiC under SiO₂, HSE06 was 0.58 eV off on average (28% of the gap). That failed our check, as it did no better between like cases than predicting no change. On Si its +1/0 levels were on average 0.31 eV too low (28%), and its 0/−1 levels 0.13 eV too high (12%). On SiC those of a C adatom over a second-layer C, which may not be the measured centre, were 2.01 eV too high (62%). Against 46 measured levels of main-group defects in bulk crystals, placed in the middle of such stacks' channels, HSE06 gave a value for 43, and was 0.13 eV off on average (7% of the gap). That missed our marks, but beat predicting no change between like cases. Against 24 measured levels of transition metals placed likewise, HSE06 was 0.18 eV off on average (13% of the gap). That passed our check. Against 9 measured levels in insulators, which are less surely assigned, HSE06 gave a value for 7, and was 0.54 eV off on average (8% of the insulator's calculated gap), mostly too low. That missed our marks, but beat predicting no change between like cases. Against 36 measured valence offsets at insulators, HSE06 was 0.73 eV off on average (36% of their size), mostly too low. That missed our marks, but beat predicting no change between like cases. HSE06's isotropic hyperfine couplings were a median of 22% from 9 measured ones. That missed our marks, but beat predicting no change between like cases. For orthorhombic HfO₂(100) on amorphous SiO₂, the HSE06 barrier for holes from orthorhombic HfO₂ into amorphous SiO₂, as a mean over its interfaces, is 0.52 eV (52%) under the median of 2 laboratories' measurements."}, {"for": ["50%: a vacancy of O, with orthorhombic Hf₀.₅Zr₀.₅O₂"], "about": "Plane-wave PAW DFT, with waves that fade out about a cutoff of 510 eV and end at 561, the one k-point (¼, ¼, ¼) and 0.01 eV of Gaussian smearing. The meta-GGA r²SCAN and the screened hybrid HSE06 each relaxed all the atoms, at a fixed lattice. The learned potential PET-MAD proposed the forms. Each defect is in its lowest held charge, and a group such as OH is whole unless a note says otherwise. A layer's band edges are calculated apart, in the same functional on a k-mesh, and lined up by the potential at its inner atoms. They are the bulk material's, and lack a thin layer's confinement, though a monolayer's are those of the lone sheet. A crystal's have r²SCAN's shift from spin–orbit coupling, which nothing else has, and a glass's lie in the tails of its bands. Against 10 measured activation energies of H₂'s reaction with dangling bonds and of the H's loss, with zero-point terms, HSE06 was 0.35 eV off on average (16% of their size). That missed our marks, but beat predicting no change between like cases. The others' mean misses were: HISS 0.36 eV (17%), r²SCAN 0.39 eV (18%). At the Si and Ge of a channel, its barriers counted from H₂ in the gas were on average 0.33 eV too low (21%), and its energies to free an H atom 0.48 eV too high (18%). Some of the measured barriers count from H₂ dissolved in the oxide, which could move that first error by 0.1 eV (6%) either way. Those are all in Si, SiGe, SiC or SiO₂, and no other material's, passivant's or step's energy was checked. r²SCAN's anharmonic X–H stretches were on average 2.6% from 12 measured ones, some of them on free surfaces. That failed our check, as it did no better between like cases than predicting no change. Against 10 measured levels of dangling bonds at Si and SiC under SiO₂, HSE06 was 0.58 eV off on average (28% of the gap). That failed our check, as it did no better between like cases than predicting no change. On Si its +1/0 levels were on average 0.31 eV too low (28%), and its 0/−1 levels 0.13 eV too high (12%). On SiC those of a C adatom over a second-layer C, which may not be the measured centre, were 2.01 eV too high (62%). Against 46 measured levels of main-group defects in bulk crystals, placed in the middle of such stacks' channels, HSE06 gave a value for 43, and was 0.13 eV off on average (7% of the gap). That missed our marks, but beat predicting no change between like cases. Against 24 measured levels of transition metals placed likewise, HSE06 was 0.18 eV off on average (13% of the gap). That passed our check. Against 9 measured levels in insulators, which are less surely assigned, HSE06 gave a value for 7, and was 0.54 eV off on average (8% of the insulator's calculated gap), mostly too low. That missed our marks, but beat predicting no change between like cases. Against 36 measured valence offsets at insulators, HSE06 was 0.73 eV off on average (36% of their size), mostly too low. That missed our marks, but beat predicting no change between like cases. HSE06's isotropic hyperfine couplings were a median of 22% from 9 measured ones. That missed our marks, but beat predicting no change between like cases."}], "members": [{"member": "0%: a vacancy of O, with orthorhombic HfO₂", "note": "At mid-gap HSE06 has the charge +2 when bare, and +2 with the passivant. In HSE06's charge +4 the passivant has left the vacancy's neighbours, and bonds only to O225 and O135. That charge's energies and levels are those of the open vacancy with the passivant beside it. In HSE06's charge +3 the passivant has left the vacancy's neighbours, and bonds only to O225 and O135. That charge's energies and levels are those of the open vacancy with the passivant beside it. This site's other passivants may count from the higher form, so their energies needn't compare with these. Bare: In HSE06 these atoms have left their sites in the clean stack, by up to 1.6 Å: in charge +1, Si169. The energies and levels of such a charge include that rearrangement. Bare: In HSE06's charge +2 the stack has rebonded well beyond the defect, and an atom over 5 Å away has moved by over 1 Å. Its energy and levels include that rearrangement. With the passivant: In charge +3 the atoms ended in different forms in HSE06 and r²SCAN, so part of their difference is one of structure. With the passivant: In HSE06's charge +4 and +3 the stack has rebonded well beyond the defect, and an atom over 5 Å away has moved by over 1 Å. Its energy and levels include that rearrangement.", "HSE06": -0.4}, {"member": "50%: a vacancy of O, with orthorhombic Hf₀.₅Zr₀.₅O₂", "note": "At mid-gap HSE06 has the charge +2 when bare, and +4 with the passivant. In HSE06's charge +4 the passivant has left the vacancy's neighbours, and bonds only to O250 and O243. That charge's energies and levels are those of the open vacancy with the passivant beside it. In HSE06's charge +3 the passivant has left the vacancy's neighbours, and bonds only to O250 and O243. That charge's energies and levels are those of the open vacancy with the passivant beside it. With the passivant: In charge +4, +3 and +1 the atoms ended in different forms in HSE06 and r²SCAN, so part of their difference is one of structure. With the passivant: In HSE06's charge +1 the stack has rebonded well beyond the defect, and an atom over 5 Å away has moved by over 1 Å. Its energy and levels include that rearrangement.", "HISS": -0.86, "r²SCAN": -0.39}]}, {"quantity": "the level +4/+3 with the passivant, in eV over the valence edge of the material that each member names", "methods_and_checks": [{"for": ["0%: a vacancy of O, with orthorhombic HfO₂"], "about": "Plane-wave PAW DFT, with waves that fade out about a cutoff of 510 eV and end at 561, the one k-point (¼, ¼, ¼) and 0.01 eV of Gaussian smearing. The meta-GGA r²SCAN and the screened hybrid HSE06 each relaxed all the atoms, at a fixed lattice. The learned potential PET-MAD proposed the forms. Each defect is in its lowest held charge, and a group such as OH is whole unless a note says otherwise. A layer's band edges are calculated apart, in the same functional on a k-mesh, and lined up by the potential at its inner atoms. They are the bulk material's, and lack a thin layer's confinement, though a monolayer's are those of the lone sheet. A crystal's have r²SCAN's shift from spin–orbit coupling, which nothing else has, and a glass's lie in the tails of its bands. Against 10 measured activation energies of H₂'s reaction with dangling bonds and of the H's loss, with zero-point terms, HSE06 was 0.35 eV off on average (16% of their size). That missed our marks, but beat predicting no change between like cases. The others' mean misses were: HISS 0.36 eV (17%), r²SCAN 0.39 eV (18%). At the Si and Ge of a channel, its barriers counted from H₂ in the gas were on average 0.33 eV too low (21%), and its energies to free an H atom 0.48 eV too high (18%). Some of the measured barriers count from H₂ dissolved in the oxide, which could move that first error by 0.1 eV (6%) either way. Those are all in Si, SiGe, SiC or SiO₂, and no other material's, passivant's or step's energy was checked. r²SCAN's anharmonic X–H stretches were on average 2.6% from 12 measured ones, some of them on free surfaces. That failed our check, as it did no better between like cases than predicting no change. Against 10 measured levels of dangling bonds at Si and SiC under SiO₂, HSE06 was 0.58 eV off on average (28% of the gap). That failed our check, as it did no better between like cases than predicting no change. On Si its +1/0 levels were on average 0.31 eV too low (28%), and its 0/−1 levels 0.13 eV too high (12%). On SiC those of a C adatom over a second-layer C, which may not be the measured centre, were 2.01 eV too high (62%). Against 46 measured levels of main-group defects in bulk crystals, placed in the middle of such stacks' channels, HSE06 gave a value for 43, and was 0.13 eV off on average (7% of the gap). That missed our marks, but beat predicting no change between like cases. Against 24 measured levels of transition metals placed likewise, HSE06 was 0.18 eV off on average (13% of the gap). That passed our check. Against 9 measured levels in insulators, which are less surely assigned, HSE06 gave a value for 7, and was 0.54 eV off on average (8% of the insulator's calculated gap), mostly too low. That missed our marks, but beat predicting no change between like cases. Against 36 measured valence offsets at insulators, HSE06 was 0.73 eV off on average (36% of their size), mostly too low. That missed our marks, but beat predicting no change between like cases. HSE06's isotropic hyperfine couplings were a median of 22% from 9 measured ones. That missed our marks, but beat predicting no change between like cases. For orthorhombic HfO₂(100) on amorphous SiO₂, the HSE06 barrier for holes from orthorhombic HfO₂ into amorphous SiO₂, as a mean over its interfaces, is 0.52 eV (52%) under the median of 2 laboratories' measurements."}, {"for": ["50%: a vacancy of O, with orthorhombic Hf₀.₅Zr₀.₅O₂"], "about": "Plane-wave PAW DFT, with waves that fade out about a cutoff of 510 eV and end at 561, the one k-point (¼, ¼, ¼) and 0.01 eV of Gaussian smearing. The meta-GGA r²SCAN and the screened hybrid HSE06 each relaxed all the atoms, at a fixed lattice. The learned potential PET-MAD proposed the forms. Each defect is in its lowest held charge, and a group such as OH is whole unless a note says otherwise. A layer's band edges are calculated apart, in the same functional on a k-mesh, and lined up by the potential at its inner atoms. They are the bulk material's, and lack a thin layer's confinement, though a monolayer's are those of the lone sheet. A crystal's have r²SCAN's shift from spin–orbit coupling, which nothing else has, and a glass's lie in the tails of its bands. Against 10 measured activation energies of H₂'s reaction with dangling bonds and of the H's loss, with zero-point terms, HSE06 was 0.35 eV off on average (16% of their size). That missed our marks, but beat predicting no change between like cases. The others' mean misses were: HISS 0.36 eV (17%), r²SCAN 0.39 eV (18%). At the Si and Ge of a channel, its barriers counted from H₂ in the gas were on average 0.33 eV too low (21%), and its energies to free an H atom 0.48 eV too high (18%). Some of the measured barriers count from H₂ dissolved in the oxide, which could move that first error by 0.1 eV (6%) either way. Those are all in Si, SiGe, SiC or SiO₂, and no other material's, passivant's or step's energy was checked. r²SCAN's anharmonic X–H stretches were on average 2.6% from 12 measured ones, some of them on free surfaces. That failed our check, as it did no better between like cases than predicting no change. Against 10 measured levels of dangling bonds at Si and SiC under SiO₂, HSE06 was 0.58 eV off on average (28% of the gap). That failed our check, as it did no better between like cases than predicting no change. On Si its +1/0 levels were on average 0.31 eV too low (28%), and its 0/−1 levels 0.13 eV too high (12%). On SiC those of a C adatom over a second-layer C, which may not be the measured centre, were 2.01 eV too high (62%). Against 46 measured levels of main-group defects in bulk crystals, placed in the middle of such stacks' channels, HSE06 gave a value for 43, and was 0.13 eV off on average (7% of the gap). That missed our marks, but beat predicting no change between like cases. Against 24 measured levels of transition metals placed likewise, HSE06 was 0.18 eV off on average (13% of the gap). That passed our check. Against 9 measured levels in insulators, which are less surely assigned, HSE06 gave a value for 7, and was 0.54 eV off on average (8% of the insulator's calculated gap), mostly too low. That missed our marks, but beat predicting no change between like cases. Against 36 measured valence offsets at insulators, HSE06 was 0.73 eV off on average (36% of their size), mostly too low. That missed our marks, but beat predicting no change between like cases. HSE06's isotropic hyperfine couplings were a median of 22% from 9 measured ones. That missed our marks, but beat predicting no change between like cases."}], "members": [{"member": "0%: a vacancy of O, with orthorhombic HfO₂", "note": "In HSE06 these two charges are never the lowest together. In HSE06's charge +4 the passivant has left the vacancy's neighbours, and bonds only to O225 and O135. That charge's energies and levels are those of the open vacancy with the passivant beside it. In HSE06's charge +3 the passivant has left the vacancy's neighbours, and bonds only to O225 and O135. That charge's energies and levels are those of the open vacancy with the passivant beside it. This site's other passivants may count from the higher form, so their energies needn't compare with these. Bare: In HSE06 these atoms have left their sites in the clean stack, by up to 1.6 Å: in charge +1, Si169. The energies and levels of such a charge include that rearrangement. Bare: In HSE06's charge +2 the stack has rebonded well beyond the defect, and an atom over 5 Å away has moved by over 1 Å. Its energy and levels include that rearrangement. With the passivant: In charge +3 the atoms ended in different forms in HSE06 and r²SCAN, so part of their difference is one of structure. With the passivant: In HSE06's charge +4 and +3 the stack has rebonded well beyond the defect, and an atom over 5 Å away has moved by over 1 Å. Its energy and levels include that rearrangement.", "r²SCAN": 4.34}, {"member": "50%: a vacancy of O, with orthorhombic Hf₀.₅Zr₀.₅O₂", "note": "In HSE06 these two charges are never the lowest together. In HSE06's charge +4 the passivant has left the vacancy's neighbours, and bonds only to O250 and O243. That charge's energies and levels are those of the open vacancy with the passivant beside it. In HSE06's charge +3 the passivant has left the vacancy's neighbours, and bonds only to O250 and O243. That charge's energies and levels are those of the open vacancy with the passivant beside it. With the passivant: In charge +4, +3 and +1 the atoms ended in different forms in HSE06 and r²SCAN, so part of their difference is one of structure. With the passivant: In HSE06's charge +1 the stack has rebonded well beyond the defect, and an atom over 5 Å away has moved by over 1 Å. Its energy and levels include that rearrangement.", "HSE06": 4.15, "HISS": 4.64, "TASK": 3.79, "r²SCAN": 3.91}]}, {"quantity": "the level +4/+2 with the passivant, in eV over the valence edge of the material that each member names", "methods_and_checks": [{"for": ["0%: a vacancy of O, with orthorhombic HfO₂"], "about": "Plane-wave PAW DFT, with waves that fade out about a cutoff of 510 eV and end at 561, the one k-point (¼, ¼, ¼) and 0.01 eV of Gaussian smearing. The meta-GGA r²SCAN and the screened hybrid HSE06 each relaxed all the atoms, at a fixed lattice. The learned potential PET-MAD proposed the forms. Each defect is in its lowest held charge, and a group such as OH is whole unless a note says otherwise. A layer's band edges are calculated apart, in the same functional on a k-mesh, and lined up by the potential at its inner atoms. They are the bulk material's, and lack a thin layer's confinement, though a monolayer's are those of the lone sheet. A crystal's have r²SCAN's shift from spin–orbit coupling, which nothing else has, and a glass's lie in the tails of its bands. Against 10 measured activation energies of H₂'s reaction with dangling bonds and of the H's loss, with zero-point terms, HSE06 was 0.35 eV off on average (16% of their size). That missed our marks, but beat predicting no change between like cases. The others' mean misses were: HISS 0.36 eV (17%), r²SCAN 0.39 eV (18%). At the Si and Ge of a channel, its barriers counted from H₂ in the gas were on average 0.33 eV too low (21%), and its energies to free an H atom 0.48 eV too high (18%). Some of the measured barriers count from H₂ dissolved in the oxide, which could move that first error by 0.1 eV (6%) either way. Those are all in Si, SiGe, SiC or SiO₂, and no other material's, passivant's or step's energy was checked. r²SCAN's anharmonic X–H stretches were on average 2.6% from 12 measured ones, some of them on free surfaces. That failed our check, as it did no better between like cases than predicting no change. Against 10 measured levels of dangling bonds at Si and SiC under SiO₂, HSE06 was 0.58 eV off on average (28% of the gap). That failed our check, as it did no better between like cases than predicting no change. On Si its +1/0 levels were on average 0.31 eV too low (28%), and its 0/−1 levels 0.13 eV too high (12%). On SiC those of a C adatom over a second-layer C, which may not be the measured centre, were 2.01 eV too high (62%). Against 46 measured levels of main-group defects in bulk crystals, placed in the middle of such stacks' channels, HSE06 gave a value for 43, and was 0.13 eV off on average (7% of the gap). That missed our marks, but beat predicting no change between like cases. Against 24 measured levels of transition metals placed likewise, HSE06 was 0.18 eV off on average (13% of the gap). That passed our check. Against 9 measured levels in insulators, which are less surely assigned, HSE06 gave a value for 7, and was 0.54 eV off on average (8% of the insulator's calculated gap), mostly too low. That missed our marks, but beat predicting no change between like cases. Against 36 measured valence offsets at insulators, HSE06 was 0.73 eV off on average (36% of their size), mostly too low. That missed our marks, but beat predicting no change between like cases. HSE06's isotropic hyperfine couplings were a median of 22% from 9 measured ones. That missed our marks, but beat predicting no change between like cases. For orthorhombic HfO₂(100) on amorphous SiO₂, the HSE06 barrier for holes from orthorhombic HfO₂ into amorphous SiO₂, as a mean over its interfaces, is 0.52 eV (52%) under the median of 2 laboratories' measurements."}, {"for": ["50%: a vacancy of O, with orthorhombic Hf₀.₅Zr₀.₅O₂"], "about": "Plane-wave PAW DFT, with waves that fade out about a cutoff of 510 eV and end at 561, the one k-point (¼, ¼, ¼) and 0.01 eV of Gaussian smearing. The meta-GGA r²SCAN and the screened hybrid HSE06 each relaxed all the atoms, at a fixed lattice. The learned potential PET-MAD proposed the forms. Each defect is in its lowest held charge, and a group such as OH is whole unless a note says otherwise. A layer's band edges are calculated apart, in the same functional on a k-mesh, and lined up by the potential at its inner atoms. They are the bulk material's, and lack a thin layer's confinement, though a monolayer's are those of the lone sheet. A crystal's have r²SCAN's shift from spin–orbit coupling, which nothing else has, and a glass's lie in the tails of its bands. Against 10 measured activation energies of H₂'s reaction with dangling bonds and of the H's loss, with zero-point terms, HSE06 was 0.35 eV off on average (16% of their size). That missed our marks, but beat predicting no change between like cases. The others' mean misses were: HISS 0.36 eV (17%), r²SCAN 0.39 eV (18%). At the Si and Ge of a channel, its barriers counted from H₂ in the gas were on average 0.33 eV too low (21%), and its energies to free an H atom 0.48 eV too high (18%). Some of the measured barriers count from H₂ dissolved in the oxide, which could move that first error by 0.1 eV (6%) either way. Those are all in Si, SiGe, SiC or SiO₂, and no other material's, passivant's or step's energy was checked. r²SCAN's anharmonic X–H stretches were on average 2.6% from 12 measured ones, some of them on free surfaces. That failed our check, as it did no better between like cases than predicting no change. Against 10 measured levels of dangling bonds at Si and SiC under SiO₂, HSE06 was 0.58 eV off on average (28% of the gap). That failed our check, as it did no better between like cases than predicting no change. On Si its +1/0 levels were on average 0.31 eV too low (28%), and its 0/−1 levels 0.13 eV too high (12%). On SiC those of a C adatom over a second-layer C, which may not be the measured centre, were 2.01 eV too high (62%). Against 46 measured levels of main-group defects in bulk crystals, placed in the middle of such stacks' channels, HSE06 gave a value for 43, and was 0.13 eV off on average (7% of the gap). That missed our marks, but beat predicting no change between like cases. Against 24 measured levels of transition metals placed likewise, HSE06 was 0.18 eV off on average (13% of the gap). That passed our check. Against 9 measured levels in insulators, which are less surely assigned, HSE06 gave a value for 7, and was 0.54 eV off on average (8% of the insulator's calculated gap), mostly too low. That missed our marks, but beat predicting no change between like cases. Against 36 measured valence offsets at insulators, HSE06 was 0.73 eV off on average (36% of their size), mostly too low. That missed our marks, but beat predicting no change between like cases. HSE06's isotropic hyperfine couplings were a median of 22% from 9 measured ones. That missed our marks, but beat predicting no change between like cases."}], "members": [{"member": "0%: a vacancy of O, with orthorhombic HfO₂", "note": "In HSE06's charge +4 the passivant has left the vacancy's neighbours, and bonds only to O225 and O135. That charge's energies and levels are those of the open vacancy with the passivant beside it. In HSE06's charge +3 the passivant has left the vacancy's neighbours, and bonds only to O225 and O135. That charge's energies and levels are those of the open vacancy with the passivant beside it. This site's other passivants may count from the higher form, so their energies needn't compare with these. Bare: In HSE06 these atoms have left their sites in the clean stack, by up to 1.6 Å: in charge +1, Si169. The energies and levels of such a charge include that rearrangement. Bare: In HSE06's charge +2 the stack has rebonded well beyond the defect, and an atom over 5 Å away has moved by over 1 Å. Its energy and levels include that rearrangement. With the passivant: In charge +3 the atoms ended in different forms in HSE06 and r²SCAN, so part of their difference is one of structure. With the passivant: In HSE06's charge +4 and +3 the stack has rebonded well beyond the defect, and an atom over 5 Å away has moved by over 1 Å. Its energy and levels include that rearrangement.", "HSE06": 2.98, "HISS": 3.54, "TASK": 2.38, "r²SCAN": 2.16}, {"member": "50%: a vacancy of O, with orthorhombic Hf₀.₅Zr₀.₅O₂", "note": "In HSE06's charge +4 the passivant has left the vacancy's neighbours, and bonds only to O250 and O243. That charge's energies and levels are those of the open vacancy with the passivant beside it. In HSE06's charge +3 the passivant has left the vacancy's neighbours, and bonds only to O250 and O243. That charge's energies and levels are those of the open vacancy with the passivant beside it. With the passivant: In charge +4, +3 and +1 the atoms ended in different forms in HSE06 and r²SCAN, so part of their difference is one of structure. With the passivant: In HSE06's charge +1 the stack has rebonded well beyond the defect, and an atom over 5 Å away has moved by over 1 Å. Its energy and levels include that rearrangement.", "HSE06": 2.81, "HISS": 3.41, "TASK": 2.03, "r²SCAN": 1.98}], "agreement": {"margin": 0.05, "HISS against HSE06": {"on_each_member's_sign": {"agree": 2, "disagree": 0}, "on_each_pair's_order": {"agree": 1, "disagree": 0}, "mean_difference": 0.58, "mean_absolute_difference_as_percent_of_the_mean_size": 20.0, "mean_absolute_difference_in_changes_between_members_as_percent_of_their_mean_size": 23.5}, "TASK against HSE06": {"on_each_member's_sign": {"agree": 2, "disagree": 0}, "on_each_pair's_order": {"agree": 1, "disagree": 0}, "mean_difference": -0.69, "mean_absolute_difference_as_percent_of_the_mean_size": 23.8, "mean_absolute_difference_in_changes_between_members_as_percent_of_their_mean_size": 105.9}, "r²SCAN against HSE06": {"on_each_member's_sign": {"agree": 2, "disagree": 0}, "on_each_pair's_order": {"agree": 1, "disagree": 0}, "mean_difference": -0.825, "mean_absolute_difference_as_percent_of_the_mean_size": 28.5, "mean_absolute_difference_in_changes_between_members_as_percent_of_their_mean_size": 5.9}}}, {"quantity": "the level +3/+2 with the passivant, in eV over the valence edge of the material that each member names", "methods_and_checks": [{"for": ["0%: a vacancy of O, with orthorhombic HfO₂"], "about": "Plane-wave PAW DFT, with waves that fade out about a cutoff of 510 eV and end at 561, the one k-point (¼, ¼, ¼) and 0.01 eV of Gaussian smearing. The meta-GGA r²SCAN and the screened hybrid HSE06 each relaxed all the atoms, at a fixed lattice. The learned potential PET-MAD proposed the forms. Each defect is in its lowest held charge, and a group such as OH is whole unless a note says otherwise. A layer's band edges are calculated apart, in the same functional on a k-mesh, and lined up by the potential at its inner atoms. They are the bulk material's, and lack a thin layer's confinement, though a monolayer's are those of the lone sheet. A crystal's have r²SCAN's shift from spin–orbit coupling, which nothing else has, and a glass's lie in the tails of its bands. Against 10 measured activation energies of H₂'s reaction with dangling bonds and of the H's loss, with zero-point terms, HSE06 was 0.35 eV off on average (16% of their size). That missed our marks, but beat predicting no change between like cases. The others' mean misses were: HISS 0.36 eV (17%), r²SCAN 0.39 eV (18%). At the Si and Ge of a channel, its barriers counted from H₂ in the gas were on average 0.33 eV too low (21%), and its energies to free an H atom 0.48 eV too high (18%). Some of the measured barriers count from H₂ dissolved in the oxide, which could move that first error by 0.1 eV (6%) either way. Those are all in Si, SiGe, SiC or SiO₂, and no other material's, passivant's or step's energy was checked. r²SCAN's anharmonic X–H stretches were on average 2.6% from 12 measured ones, some of them on free surfaces. That failed our check, as it did no better between like cases than predicting no change. Against 10 measured levels of dangling bonds at Si and SiC under SiO₂, HSE06 was 0.58 eV off on average (28% of the gap). That failed our check, as it did no better between like cases than predicting no change. On Si its +1/0 levels were on average 0.31 eV too low (28%), and its 0/−1 levels 0.13 eV too high (12%). On SiC those of a C adatom over a second-layer C, which may not be the measured centre, were 2.01 eV too high (62%). Against 46 measured levels of main-group defects in bulk crystals, placed in the middle of such stacks' channels, HSE06 gave a value for 43, and was 0.13 eV off on average (7% of the gap). That missed our marks, but beat predicting no change between like cases. Against 24 measured levels of transition metals placed likewise, HSE06 was 0.18 eV off on average (13% of the gap). That passed our check. Against 9 measured levels in insulators, which are less surely assigned, HSE06 gave a value for 7, and was 0.54 eV off on average (8% of the insulator's calculated gap), mostly too low. That missed our marks, but beat predicting no change between like cases. Against 36 measured valence offsets at insulators, HSE06 was 0.73 eV off on average (36% of their size), mostly too low. That missed our marks, but beat predicting no change between like cases. HSE06's isotropic hyperfine couplings were a median of 22% from 9 measured ones. That missed our marks, but beat predicting no change between like cases. For orthorhombic HfO₂(100) on amorphous SiO₂, the HSE06 barrier for holes from orthorhombic HfO₂ into amorphous SiO₂, as a mean over its interfaces, is 0.52 eV (52%) under the median of 2 laboratories' measurements."}, {"for": ["50%: a vacancy of O, with orthorhombic Hf₀.₅Zr₀.₅O₂"], "about": "Plane-wave PAW DFT, with waves that fade out about a cutoff of 510 eV and end at 561, the one k-point (¼, ¼, ¼) and 0.01 eV of Gaussian smearing. The meta-GGA r²SCAN and the screened hybrid HSE06 each relaxed all the atoms, at a fixed lattice. The learned potential PET-MAD proposed the forms. Each defect is in its lowest held charge, and a group such as OH is whole unless a note says otherwise. A layer's band edges are calculated apart, in the same functional on a k-mesh, and lined up by the potential at its inner atoms. They are the bulk material's, and lack a thin layer's confinement, though a monolayer's are those of the lone sheet. A crystal's have r²SCAN's shift from spin–orbit coupling, which nothing else has, and a glass's lie in the tails of its bands. Against 10 measured activation energies of H₂'s reaction with dangling bonds and of the H's loss, with zero-point terms, HSE06 was 0.35 eV off on average (16% of their size). That missed our marks, but beat predicting no change between like cases. The others' mean misses were: HISS 0.36 eV (17%), r²SCAN 0.39 eV (18%). At the Si and Ge of a channel, its barriers counted from H₂ in the gas were on average 0.33 eV too low (21%), and its energies to free an H atom 0.48 eV too high (18%). Some of the measured barriers count from H₂ dissolved in the oxide, which could move that first error by 0.1 eV (6%) either way. Those are all in Si, SiGe, SiC or SiO₂, and no other material's, passivant's or step's energy was checked. r²SCAN's anharmonic X–H stretches were on average 2.6% from 12 measured ones, some of them on free surfaces. That failed our check, as it did no better between like cases than predicting no change. Against 10 measured levels of dangling bonds at Si and SiC under SiO₂, HSE06 was 0.58 eV off on average (28% of the gap). That failed our check, as it did no better between like cases than predicting no change. On Si its +1/0 levels were on average 0.31 eV too low (28%), and its 0/−1 levels 0.13 eV too high (12%). On SiC those of a C adatom over a second-layer C, which may not be the measured centre, were 2.01 eV too high (62%). Against 46 measured levels of main-group defects in bulk crystals, placed in the middle of such stacks' channels, HSE06 gave a value for 43, and was 0.13 eV off on average (7% of the gap). That missed our marks, but beat predicting no change between like cases. Against 24 measured levels of transition metals placed likewise, HSE06 was 0.18 eV off on average (13% of the gap). That passed our check. Against 9 measured levels in insulators, which are less surely assigned, HSE06 gave a value for 7, and was 0.54 eV off on average (8% of the insulator's calculated gap), mostly too low. That missed our marks, but beat predicting no change between like cases. Against 36 measured valence offsets at insulators, HSE06 was 0.73 eV off on average (36% of their size), mostly too low. That missed our marks, but beat predicting no change between like cases. HSE06's isotropic hyperfine couplings were a median of 22% from 9 measured ones. That missed our marks, but beat predicting no change between like cases."}], "members": [{"member": "0%: a vacancy of O, with orthorhombic HfO₂", "note": "In HSE06 these two charges are never the lowest together. In HSE06's charge +4 the passivant has left the vacancy's neighbours, and bonds only to O225 and O135. That charge's energies and levels are those of the open vacancy with the passivant beside it. In HSE06's charge +3 the passivant has left the vacancy's neighbours, and bonds only to O225 and O135. That charge's energies and levels are those of the open vacancy with the passivant beside it. This site's other passivants may count from the higher form, so their energies needn't compare with these. Bare: In HSE06 these atoms have left their sites in the clean stack, by up to 1.6 Å: in charge +1, Si169. The energies and levels of such a charge include that rearrangement. Bare: In HSE06's charge +2 the stack has rebonded well beyond the defect, and an atom over 5 Å away has moved by over 1 Å. Its energy and levels include that rearrangement. With the passivant: In charge +3 the atoms ended in different forms in HSE06 and r²SCAN, so part of their difference is one of structure. With the passivant: In HSE06's charge +4 and +3 the stack has rebonded well beyond the defect, and an atom over 5 Å away has moved by over 1 Å. Its energy and levels include that rearrangement.", "HSE06": 1.69, "HISS": 2.22, "TASK": 0.79, "r²SCAN": -0.02}, {"member": "50%: a vacancy of O, with orthorhombic Hf₀.₅Zr₀.₅O₂", "note": "In HSE06 these two charges are never the lowest together. In HSE06's charge +4 the passivant has left the vacancy's neighbours, and bonds only to O250 and O243. That charge's energies and levels are those of the open vacancy with the passivant beside it. In HSE06's charge +3 the passivant has left the vacancy's neighbours, and bonds only to O250 and O243. That charge's energies and levels are those of the open vacancy with the passivant beside it. With the passivant: In charge +4, +3 and +1 the atoms ended in different forms in HSE06 and r²SCAN, so part of their difference is one of structure. With the passivant: In HSE06's charge +1 the stack has rebonded well beyond the defect, and an atom over 5 Å away has moved by over 1 Å. Its energy and levels include that rearrangement.", "HSE06": 1.47, "HISS": 2.17, "TASK": 0.28, "r²SCAN": 0.05}], "agreement": {"margin": 0.05, "HISS against HSE06": {"on_each_member's_sign": {"agree": 2, "disagree": 0}, "on_each_pair's_order": {"agree": 0, "disagree": 0, "too_close_to_tell": 1}, "mean_difference": 0.615, "mean_absolute_difference_as_percent_of_the_mean_size": 38.9, "mean_absolute_difference_in_changes_between_members_as_percent_of_their_mean_size": 77.3}, "TASK against HSE06": {"on_each_member's_sign": {"agree": 2, "disagree": 0}, "on_each_pair's_order": {"agree": 1, "disagree": 0}, "mean_difference": -1.04, "mean_absolute_difference_as_percent_of_the_mean_size": 66.1, "mean_absolute_difference_in_changes_between_members_as_percent_of_their_mean_size": 131.8}, "r²SCAN against HSE06": {"on_each_member's_sign": {"agree": 0, "disagree": 0, "too_close_to_tell": 2}, "on_each_pair's_order": {"agree": 0, "disagree": 1}, "mean_difference": -1.56, "mean_absolute_difference_as_percent_of_the_mean_size": 99.1, "mean_absolute_difference_in_changes_between_members_as_percent_of_their_mean_size": 131.8}}}, {"quantity": "the level +2/+1 with the passivant, in eV over the valence edge of the material that each member names", "methods_and_checks": [{"for": ["0%: a vacancy of O, with orthorhombic HfO₂"], "about": "Plane-wave PAW DFT, with waves that fade out about a cutoff of 510 eV and end at 561, the one k-point (¼, ¼, ¼) and 0.01 eV of Gaussian smearing. The meta-GGA r²SCAN and the screened hybrid HSE06 each relaxed all the atoms, at a fixed lattice. The learned potential PET-MAD proposed the forms. Each defect is in its lowest held charge, and a group such as OH is whole unless a note says otherwise. A layer's band edges are calculated apart, in the same functional on a k-mesh, and lined up by the potential at its inner atoms. They are the bulk material's, and lack a thin layer's confinement, though a monolayer's are those of the lone sheet. A crystal's have r²SCAN's shift from spin–orbit coupling, which nothing else has, and a glass's lie in the tails of its bands. Against 10 measured activation energies of H₂'s reaction with dangling bonds and of the H's loss, with zero-point terms, HSE06 was 0.35 eV off on average (16% of their size). That missed our marks, but beat predicting no change between like cases. The others' mean misses were: HISS 0.36 eV (17%), r²SCAN 0.39 eV (18%). At the Si and Ge of a channel, its barriers counted from H₂ in the gas were on average 0.33 eV too low (21%), and its energies to free an H atom 0.48 eV too high (18%). Some of the measured barriers count from H₂ dissolved in the oxide, which could move that first error by 0.1 eV (6%) either way. Those are all in Si, SiGe, SiC or SiO₂, and no other material's, passivant's or step's energy was checked. r²SCAN's anharmonic X–H stretches were on average 2.6% from 12 measured ones, some of them on free surfaces. That failed our check, as it did no better between like cases than predicting no change. Against 10 measured levels of dangling bonds at Si and SiC under SiO₂, HSE06 was 0.58 eV off on average (28% of the gap). That failed our check, as it did no better between like cases than predicting no change. On Si its +1/0 levels were on average 0.31 eV too low (28%), and its 0/−1 levels 0.13 eV too high (12%). On SiC those of a C adatom over a second-layer C, which may not be the measured centre, were 2.01 eV too high (62%). Against 46 measured levels of main-group defects in bulk crystals, placed in the middle of such stacks' channels, HSE06 gave a value for 43, and was 0.13 eV off on average (7% of the gap). That missed our marks, but beat predicting no change between like cases. Against 24 measured levels of transition metals placed likewise, HSE06 was 0.18 eV off on average (13% of the gap). That passed our check. Against 9 measured levels in insulators, which are less surely assigned, HSE06 gave a value for 7, and was 0.54 eV off on average (8% of the insulator's calculated gap), mostly too low. That missed our marks, but beat predicting no change between like cases. Against 36 measured valence offsets at insulators, HSE06 was 0.73 eV off on average (36% of their size), mostly too low. That missed our marks, but beat predicting no change between like cases. HSE06's isotropic hyperfine couplings were a median of 22% from 9 measured ones. That missed our marks, but beat predicting no change between like cases. For orthorhombic HfO₂(100) on amorphous SiO₂, the HSE06 barrier for holes from orthorhombic HfO₂ into amorphous SiO₂, as a mean over its interfaces, is 0.52 eV (52%) under the median of 2 laboratories' measurements."}, {"for": ["50%: a vacancy of O, with orthorhombic Hf₀.₅Zr₀.₅O₂"], "about": "Plane-wave PAW DFT, with waves that fade out about a cutoff of 510 eV and end at 561, the one k-point (¼, ¼, ¼) and 0.01 eV of Gaussian smearing. The meta-GGA r²SCAN and the screened hybrid HSE06 each relaxed all the atoms, at a fixed lattice. The learned potential PET-MAD proposed the forms. Each defect is in its lowest held charge, and a group such as OH is whole unless a note says otherwise. A layer's band edges are calculated apart, in the same functional on a k-mesh, and lined up by the potential at its inner atoms. They are the bulk material's, and lack a thin layer's confinement, though a monolayer's are those of the lone sheet. A crystal's have r²SCAN's shift from spin–orbit coupling, which nothing else has, and a glass's lie in the tails of its bands. Against 10 measured activation energies of H₂'s reaction with dangling bonds and of the H's loss, with zero-point terms, HSE06 was 0.35 eV off on average (16% of their size). That missed our marks, but beat predicting no change between like cases. The others' mean misses were: HISS 0.36 eV (17%), r²SCAN 0.39 eV (18%). At the Si and Ge of a channel, its barriers counted from H₂ in the gas were on average 0.33 eV too low (21%), and its energies to free an H atom 0.48 eV too high (18%). Some of the measured barriers count from H₂ dissolved in the oxide, which could move that first error by 0.1 eV (6%) either way. Those are all in Si, SiGe, SiC or SiO₂, and no other material's, passivant's or step's energy was checked. r²SCAN's anharmonic X–H stretches were on average 2.6% from 12 measured ones, some of them on free surfaces. That failed our check, as it did no better between like cases than predicting no change. Against 10 measured levels of dangling bonds at Si and SiC under SiO₂, HSE06 was 0.58 eV off on average (28% of the gap). That failed our check, as it did no better between like cases than predicting no change. On Si its +1/0 levels were on average 0.31 eV too low (28%), and its 0/−1 levels 0.13 eV too high (12%). On SiC those of a C adatom over a second-layer C, which may not be the measured centre, were 2.01 eV too high (62%). Against 46 measured levels of main-group defects in bulk crystals, placed in the middle of such stacks' channels, HSE06 gave a value for 43, and was 0.13 eV off on average (7% of the gap). That missed our marks, but beat predicting no change between like cases. Against 24 measured levels of transition metals placed likewise, HSE06 was 0.18 eV off on average (13% of the gap). That passed our check. Against 9 measured levels in insulators, which are less surely assigned, HSE06 gave a value for 7, and was 0.54 eV off on average (8% of the insulator's calculated gap), mostly too low. That missed our marks, but beat predicting no change between like cases. Against 36 measured valence offsets at insulators, HSE06 was 0.73 eV off on average (36% of their size), mostly too low. That missed our marks, but beat predicting no change between like cases. HSE06's isotropic hyperfine couplings were a median of 22% from 9 measured ones. That missed our marks, but beat predicting no change between like cases."}], "members": [{"member": "0%: a vacancy of O, with orthorhombic HfO₂", "note": "In HSE06 these two charges are never the lowest together. In HSE06's charge +4 the passivant has left the vacancy's neighbours, and bonds only to O225 and O135. That charge's energies and levels are those of the open vacancy with the passivant beside it. In HSE06's charge +3 the passivant has left the vacancy's neighbours, and bonds only to O225 and O135. That charge's energies and levels are those of the open vacancy with the passivant beside it. This site's other passivants may count from the higher form, so their energies needn't compare with these. Bare: In HSE06 these atoms have left their sites in the clean stack, by up to 1.6 Å: in charge +1, Si169. The energies and levels of such a charge include that rearrangement. Bare: In HSE06's charge +2 the stack has rebonded well beyond the defect, and an atom over 5 Å away has moved by over 1 Å. Its energy and levels include that rearrangement. With the passivant: In charge +3 the atoms ended in different forms in HSE06 and r²SCAN, so part of their difference is one of structure. With the passivant: In HSE06's charge +4 and +3 the stack has rebonded well beyond the defect, and an atom over 5 Å away has moved by over 1 Å. Its energy and levels include that rearrangement.", "HISS": 5.54, "TASK": 4.98, "r²SCAN": 3.91}, {"member": "50%: a vacancy of O, with orthorhombic Hf₀.₅Zr₀.₅O₂", "note": "In HSE06 these two charges are never the lowest together. In HSE06's charge +4 the passivant has left the vacancy's neighbours, and bonds only to O250 and O243. That charge's energies and levels are those of the open vacancy with the passivant beside it. In HSE06's charge +3 the passivant has left the vacancy's neighbours, and bonds only to O250 and O243. That charge's energies and levels are those of the open vacancy with the passivant beside it. With the passivant: In charge +4, +3 and +1 the atoms ended in different forms in HSE06 and r²SCAN, so part of their difference is one of structure. With the passivant: In HSE06's charge +1 the stack has rebonded well beyond the defect, and an atom over 5 Å away has moved by over 1 Å. Its energy and levels include that rearrangement.", "HSE06": 4.78, "HISS": 5.36, "TASK": 4.33, "r²SCAN": 3.97}]}, {"quantity": "the level +2/0 with the passivant, in eV over the valence edge of the material that each member names", "methods_and_checks": [{"for": ["0%: a vacancy of O, with orthorhombic HfO₂"], "about": "Plane-wave PAW DFT, with waves that fade out about a cutoff of 510 eV and end at 561, the one k-point (¼, ¼, ¼) and 0.01 eV of Gaussian smearing. The meta-GGA r²SCAN and the screened hybrid HSE06 each relaxed all the atoms, at a fixed lattice. The learned potential PET-MAD proposed the forms. Each defect is in its lowest held charge, and a group such as OH is whole unless a note says otherwise. A layer's band edges are calculated apart, in the same functional on a k-mesh, and lined up by the potential at its inner atoms. They are the bulk material's, and lack a thin layer's confinement, though a monolayer's are those of the lone sheet. A crystal's have r²SCAN's shift from spin–orbit coupling, which nothing else has, and a glass's lie in the tails of its bands. Against 10 measured activation energies of H₂'s reaction with dangling bonds and of the H's loss, with zero-point terms, HSE06 was 0.35 eV off on average (16% of their size). That missed our marks, but beat predicting no change between like cases. The others' mean misses were: HISS 0.36 eV (17%), r²SCAN 0.39 eV (18%). At the Si and Ge of a channel, its barriers counted from H₂ in the gas were on average 0.33 eV too low (21%), and its energies to free an H atom 0.48 eV too high (18%). Some of the measured barriers count from H₂ dissolved in the oxide, which could move that first error by 0.1 eV (6%) either way. Those are all in Si, SiGe, SiC or SiO₂, and no other material's, passivant's or step's energy was checked. r²SCAN's anharmonic X–H stretches were on average 2.6% from 12 measured ones, some of them on free surfaces. That failed our check, as it did no better between like cases than predicting no change. Against 10 measured levels of dangling bonds at Si and SiC under SiO₂, HSE06 was 0.58 eV off on average (28% of the gap). That failed our check, as it did no better between like cases than predicting no change. On Si its +1/0 levels were on average 0.31 eV too low (28%), and its 0/−1 levels 0.13 eV too high (12%). On SiC those of a C adatom over a second-layer C, which may not be the measured centre, were 2.01 eV too high (62%). Against 46 measured levels of main-group defects in bulk crystals, placed in the middle of such stacks' channels, HSE06 gave a value for 43, and was 0.13 eV off on average (7% of the gap). That missed our marks, but beat predicting no change between like cases. Against 24 measured levels of transition metals placed likewise, HSE06 was 0.18 eV off on average (13% of the gap). That passed our check. Against 9 measured levels in insulators, which are less surely assigned, HSE06 gave a value for 7, and was 0.54 eV off on average (8% of the insulator's calculated gap), mostly too low. That missed our marks, but beat predicting no change between like cases. Against 36 measured valence offsets at insulators, HSE06 was 0.73 eV off on average (36% of their size), mostly too low. That missed our marks, but beat predicting no change between like cases. HSE06's isotropic hyperfine couplings were a median of 22% from 9 measured ones. That missed our marks, but beat predicting no change between like cases. For orthorhombic HfO₂(100) on amorphous SiO₂, the HSE06 barrier for holes from orthorhombic HfO₂ into amorphous SiO₂, as a mean over its interfaces, is 0.52 eV (52%) under the median of 2 laboratories' measurements."}, {"for": ["50%: a vacancy of O, with orthorhombic Hf₀.₅Zr₀.₅O₂"], "about": "Plane-wave PAW DFT, with waves that fade out about a cutoff of 510 eV and end at 561, the one k-point (¼, ¼, ¼) and 0.01 eV of Gaussian smearing. The meta-GGA r²SCAN and the screened hybrid HSE06 each relaxed all the atoms, at a fixed lattice. The learned potential PET-MAD proposed the forms. Each defect is in its lowest held charge, and a group such as OH is whole unless a note says otherwise. A layer's band edges are calculated apart, in the same functional on a k-mesh, and lined up by the potential at its inner atoms. They are the bulk material's, and lack a thin layer's confinement, though a monolayer's are those of the lone sheet. A crystal's have r²SCAN's shift from spin–orbit coupling, which nothing else has, and a glass's lie in the tails of its bands. Against 10 measured activation energies of H₂'s reaction with dangling bonds and of the H's loss, with zero-point terms, HSE06 was 0.35 eV off on average (16% of their size). That missed our marks, but beat predicting no change between like cases. The others' mean misses were: HISS 0.36 eV (17%), r²SCAN 0.39 eV (18%). At the Si and Ge of a channel, its barriers counted from H₂ in the gas were on average 0.33 eV too low (21%), and its energies to free an H atom 0.48 eV too high (18%). Some of the measured barriers count from H₂ dissolved in the oxide, which could move that first error by 0.1 eV (6%) either way. Those are all in Si, SiGe, SiC or SiO₂, and no other material's, passivant's or step's energy was checked. r²SCAN's anharmonic X–H stretches were on average 2.6% from 12 measured ones, some of them on free surfaces. That failed our check, as it did no better between like cases than predicting no change. Against 10 measured levels of dangling bonds at Si and SiC under SiO₂, HSE06 was 0.58 eV off on average (28% of the gap). That failed our check, as it did no better between like cases than predicting no change. On Si its +1/0 levels were on average 0.31 eV too low (28%), and its 0/−1 levels 0.13 eV too high (12%). On SiC those of a C adatom over a second-layer C, which may not be the measured centre, were 2.01 eV too high (62%). Against 46 measured levels of main-group defects in bulk crystals, placed in the middle of such stacks' channels, HSE06 gave a value for 43, and was 0.13 eV off on average (7% of the gap). That missed our marks, but beat predicting no change between like cases. Against 24 measured levels of transition metals placed likewise, HSE06 was 0.18 eV off on average (13% of the gap). That passed our check. Against 9 measured levels in insulators, which are less surely assigned, HSE06 gave a value for 7, and was 0.54 eV off on average (8% of the insulator's calculated gap), mostly too low. That missed our marks, but beat predicting no change between like cases. Against 36 measured valence offsets at insulators, HSE06 was 0.73 eV off on average (36% of their size), mostly too low. That missed our marks, but beat predicting no change between like cases. HSE06's isotropic hyperfine couplings were a median of 22% from 9 measured ones. That missed our marks, but beat predicting no change between like cases."}], "members": [{"member": "0%: a vacancy of O, with orthorhombic HfO₂", "note": "In HSE06's charge +4 the passivant has left the vacancy's neighbours, and bonds only to O225 and O135. That charge's energies and levels are those of the open vacancy with the passivant beside it. In HSE06's charge +3 the passivant has left the vacancy's neighbours, and bonds only to O225 and O135. That charge's energies and levels are those of the open vacancy with the passivant beside it. This site's other passivants may count from the higher form, so their energies needn't compare with these. Bare: In HSE06 these atoms have left their sites in the clean stack, by up to 1.6 Å: in charge +1, Si169. The energies and levels of such a charge include that rearrangement. Bare: In HSE06's charge +2 the stack has rebonded well beyond the defect, and an atom over 5 Å away has moved by over 1 Å. Its energy and levels include that rearrangement. With the passivant: In charge +3 the atoms ended in different forms in HSE06 and r²SCAN, so part of their difference is one of structure. With the passivant: In HSE06's charge +4 and +3 the stack has rebonded well beyond the defect, and an atom over 5 Å away has moved by over 1 Å. Its energy and levels include that rearrangement.", "HSE06": 3.85, "HISS": 4.46, "TASK": 3.57, "r²SCAN": 2.97}, {"member": "50%: a vacancy of O, with orthorhombic Hf₀.₅Zr₀.₅O₂", "note": "In HSE06's charge +4 the passivant has left the vacancy's neighbours, and bonds only to O250 and O243. That charge's energies and levels are those of the open vacancy with the passivant beside it. In HSE06's charge +3 the passivant has left the vacancy's neighbours, and bonds only to O250 and O243. That charge's energies and levels are those of the open vacancy with the passivant beside it. With the passivant: In charge +4, +3 and +1 the atoms ended in different forms in HSE06 and r²SCAN, so part of their difference is one of structure. With the passivant: In HSE06's charge +1 the stack has rebonded well beyond the defect, and an atom over 5 Å away has moved by over 1 Å. Its energy and levels include that rearrangement.", "HSE06": 3.89, "HISS": 4.5, "TASK": 3.51, "r²SCAN": 3.01}], "agreement": {"margin": 0.05, "HISS against HSE06": {"on_each_member's_sign": {"agree": 2, "disagree": 0}, "on_each_pair's_order": {"agree": 0, "disagree": 0, "too_close_to_tell": 1}, "mean_difference": 0.61, "mean_absolute_difference_as_percent_of_the_mean_size": 15.8, "mean_absolute_difference_in_changes_between_members_as_percent_of_their_mean_size": null}, "TASK against HSE06": {"on_each_member's_sign": {"agree": 2, "disagree": 0}, "on_each_pair's_order": {"agree": 0, "disagree": 0, "too_close_to_tell": 1}, "mean_difference": -0.33, "mean_absolute_difference_as_percent_of_the_mean_size": 8.5, "mean_absolute_difference_in_changes_between_members_as_percent_of_their_mean_size": null}, "r²SCAN against HSE06": {"on_each_member's_sign": {"agree": 2, "disagree": 0}, "on_each_pair's_order": {"agree": 0, "disagree": 0, "too_close_to_tell": 1}, "mean_difference": -0.88, "mean_absolute_difference_as_percent_of_the_mean_size": 22.7, "mean_absolute_difference_in_changes_between_members_as_percent_of_their_mean_size": null}}}, {"quantity": "the level +1/0 with the passivant, in eV over the valence edge of the material that each member names", "methods_and_checks": [{"for": ["0%: a vacancy of O, with orthorhombic HfO₂"], "about": "Plane-wave PAW DFT, with waves that fade out about a cutoff of 510 eV and end at 561, the one k-point (¼, ¼, ¼) and 0.01 eV of Gaussian smearing. The meta-GGA r²SCAN and the screened hybrid HSE06 each relaxed all the atoms, at a fixed lattice. The learned potential PET-MAD proposed the forms. Each defect is in its lowest held charge, and a group such as OH is whole unless a note says otherwise. A layer's band edges are calculated apart, in the same functional on a k-mesh, and lined up by the potential at its inner atoms. They are the bulk material's, and lack a thin layer's confinement, though a monolayer's are those of the lone sheet. A crystal's have r²SCAN's shift from spin–orbit coupling, which nothing else has, and a glass's lie in the tails of its bands. Against 10 measured activation energies of H₂'s reaction with dangling bonds and of the H's loss, with zero-point terms, HSE06 was 0.35 eV off on average (16% of their size). That missed our marks, but beat predicting no change between like cases. The others' mean misses were: HISS 0.36 eV (17%), r²SCAN 0.39 eV (18%). At the Si and Ge of a channel, its barriers counted from H₂ in the gas were on average 0.33 eV too low (21%), and its energies to free an H atom 0.48 eV too high (18%). Some of the measured barriers count from H₂ dissolved in the oxide, which could move that first error by 0.1 eV (6%) either way. Those are all in Si, SiGe, SiC or SiO₂, and no other material's, passivant's or step's energy was checked. r²SCAN's anharmonic X–H stretches were on average 2.6% from 12 measured ones, some of them on free surfaces. That failed our check, as it did no better between like cases than predicting no change. Against 10 measured levels of dangling bonds at Si and SiC under SiO₂, HSE06 was 0.58 eV off on average (28% of the gap). That failed our check, as it did no better between like cases than predicting no change. On Si its +1/0 levels were on average 0.31 eV too low (28%), and its 0/−1 levels 0.13 eV too high (12%). On SiC those of a C adatom over a second-layer C, which may not be the measured centre, were 2.01 eV too high (62%). Against 46 measured levels of main-group defects in bulk crystals, placed in the middle of such stacks' channels, HSE06 gave a value for 43, and was 0.13 eV off on average (7% of the gap). That missed our marks, but beat predicting no change between like cases. Against 24 measured levels of transition metals placed likewise, HSE06 was 0.18 eV off on average (13% of the gap). That passed our check. Against 9 measured levels in insulators, which are less surely assigned, HSE06 gave a value for 7, and was 0.54 eV off on average (8% of the insulator's calculated gap), mostly too low. That missed our marks, but beat predicting no change between like cases. Against 36 measured valence offsets at insulators, HSE06 was 0.73 eV off on average (36% of their size), mostly too low. That missed our marks, but beat predicting no change between like cases. HSE06's isotropic hyperfine couplings were a median of 22% from 9 measured ones. That missed our marks, but beat predicting no change between like cases. For orthorhombic HfO₂(100) on amorphous SiO₂, the HSE06 barrier for holes from orthorhombic HfO₂ into amorphous SiO₂, as a mean over its interfaces, is 0.52 eV (52%) under the median of 2 laboratories' measurements."}, {"for": ["50%: a vacancy of O, with orthorhombic Hf₀.₅Zr₀.₅O₂"], "about": "Plane-wave PAW DFT, with waves that fade out about a cutoff of 510 eV and end at 561, the one k-point (¼, ¼, ¼) and 0.01 eV of Gaussian smearing. The meta-GGA r²SCAN and the screened hybrid HSE06 each relaxed all the atoms, at a fixed lattice. The learned potential PET-MAD proposed the forms. Each defect is in its lowest held charge, and a group such as OH is whole unless a note says otherwise. A layer's band edges are calculated apart, in the same functional on a k-mesh, and lined up by the potential at its inner atoms. They are the bulk material's, and lack a thin layer's confinement, though a monolayer's are those of the lone sheet. A crystal's have r²SCAN's shift from spin–orbit coupling, which nothing else has, and a glass's lie in the tails of its bands. Against 10 measured activation energies of H₂'s reaction with dangling bonds and of the H's loss, with zero-point terms, HSE06 was 0.35 eV off on average (16% of their size). That missed our marks, but beat predicting no change between like cases. The others' mean misses were: HISS 0.36 eV (17%), r²SCAN 0.39 eV (18%). At the Si and Ge of a channel, its barriers counted from H₂ in the gas were on average 0.33 eV too low (21%), and its energies to free an H atom 0.48 eV too high (18%). Some of the measured barriers count from H₂ dissolved in the oxide, which could move that first error by 0.1 eV (6%) either way. Those are all in Si, SiGe, SiC or SiO₂, and no other material's, passivant's or step's energy was checked. r²SCAN's anharmonic X–H stretches were on average 2.6% from 12 measured ones, some of them on free surfaces. That failed our check, as it did no better between like cases than predicting no change. Against 10 measured levels of dangling bonds at Si and SiC under SiO₂, HSE06 was 0.58 eV off on average (28% of the gap). That failed our check, as it did no better between like cases than predicting no change. On Si its +1/0 levels were on average 0.31 eV too low (28%), and its 0/−1 levels 0.13 eV too high (12%). On SiC those of a C adatom over a second-layer C, which may not be the measured centre, were 2.01 eV too high (62%). Against 46 measured levels of main-group defects in bulk crystals, placed in the middle of such stacks' channels, HSE06 gave a value for 43, and was 0.13 eV off on average (7% of the gap). That missed our marks, but beat predicting no change between like cases. Against 24 measured levels of transition metals placed likewise, HSE06 was 0.18 eV off on average (13% of the gap). That passed our check. Against 9 measured levels in insulators, which are less surely assigned, HSE06 gave a value for 7, and was 0.54 eV off on average (8% of the insulator's calculated gap), mostly too low. That missed our marks, but beat predicting no change between like cases. Against 36 measured valence offsets at insulators, HSE06 was 0.73 eV off on average (36% of their size), mostly too low. That missed our marks, but beat predicting no change between like cases. HSE06's isotropic hyperfine couplings were a median of 22% from 9 measured ones. That missed our marks, but beat predicting no change between like cases."}], "members": [{"member": "0%: a vacancy of O, with orthorhombic HfO₂", "note": "In HSE06 these two charges are never the lowest together. In HSE06's charge +4 the passivant has left the vacancy's neighbours, and bonds only to O225 and O135. That charge's energies and levels are those of the open vacancy with the passivant beside it. In HSE06's charge +3 the passivant has left the vacancy's neighbours, and bonds only to O225 and O135. That charge's energies and levels are those of the open vacancy with the passivant beside it. This site's other passivants may count from the higher form, so their energies needn't compare with these. Bare: In HSE06 these atoms have left their sites in the clean stack, by up to 1.6 Å: in charge +1, Si169. The energies and levels of such a charge include that rearrangement. Bare: In HSE06's charge +2 the stack has rebonded well beyond the defect, and an atom over 5 Å away has moved by over 1 Å. Its energy and levels include that rearrangement. With the passivant: In charge +3 the atoms ended in different forms in HSE06 and r²SCAN, so part of their difference is one of structure. With the passivant: In HSE06's charge +4 and +3 the stack has rebonded well beyond the defect, and an atom over 5 Å away has moved by over 1 Å. Its energy and levels include that rearrangement.", "HSE06": 2.83, "HISS": 3.37, "TASK": 2.16, "r²SCAN": 2.03}, {"member": "50%: a vacancy of O, with orthorhombic Hf₀.₅Zr₀.₅O₂", "note": "In HSE06 these two charges are never the lowest together. In HSE06's charge +4 the passivant has left the vacancy's neighbours, and bonds only to O250 and O243. That charge's energies and levels are those of the open vacancy with the passivant beside it. In HSE06's charge +3 the passivant has left the vacancy's neighbours, and bonds only to O250 and O243. That charge's energies and levels are those of the open vacancy with the passivant beside it. With the passivant: In charge +4, +3 and +1 the atoms ended in different forms in HSE06 and r²SCAN, so part of their difference is one of structure. With the passivant: In HSE06's charge +1 the stack has rebonded well beyond the defect, and an atom over 5 Å away has moved by over 1 Å. Its energy and levels include that rearrangement.", "HSE06": 3.0, "HISS": 3.63, "TASK": 2.69, "r²SCAN": 2.05}], "agreement": {"margin": 0.05, "HISS against HSE06": {"on_each_member's_sign": {"agree": 2, "disagree": 0}, "on_each_pair's_order": {"agree": 1, "disagree": 0}, "mean_difference": 0.585, "mean_absolute_difference_as_percent_of_the_mean_size": 20.1, "mean_absolute_difference_in_changes_between_members_as_percent_of_their_mean_size": 52.9}, "TASK against HSE06": {"on_each_member's_sign": {"agree": 2, "disagree": 0}, "on_each_pair's_order": {"agree": 1, "disagree": 0}, "mean_difference": -0.49, "mean_absolute_difference_as_percent_of_the_mean_size": 16.8, "mean_absolute_difference_in_changes_between_members_as_percent_of_their_mean_size": 211.8}, "r²SCAN against HSE06": {"on_each_member's_sign": {"agree": 2, "disagree": 0}, "on_each_pair's_order": {"agree": 0, "disagree": 0, "too_close_to_tell": 1}, "mean_difference": -0.875, "mean_absolute_difference_as_percent_of_the_mean_size": 30.0, "mean_absolute_difference_in_changes_between_members_as_percent_of_their_mean_size": 88.2}}}]}